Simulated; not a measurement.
{"formula": "La2Ag2Sn", "space_group": "P4/mbm", "property": "optical response and colour of a metal", "method": {"name": "r²SCAN", "program": "dft", "known_error": "In our tests on 21 metals, its reflectance near 633 nm missed the measured one by 4 percentage points in the median, but by 19 to 28 in copper, TiN and AuAl₂, and in an earlier test by 38 in VN."}, "notes": ["The spectrum is that of independent particles, without local fields or spin–orbit coupling. The free electrons' damping isn't calculated, but taken as 0.1 eV. The transitions between bands are smeared by 0.1 eV, and their lifetimes, which would smooth peaks and dips, are left out.", "A reflectance is a flat surface's at normal incidence, and the colour is that of its mirror reflection in daylight. They and ε are means over polarisations. The film is free-standing and has that mean ε, and the sunlight is AM1.5G. The sphere is far smaller than the wavelength, and a value for a range is a mean over photon energy.", "r²SCAN puts the filled d bands of Ag too high, so any transitions from them begin too low, in a true metal by some tenths of an eV. r²SCAN misplaces the f levels of La, so the transitions from or to them are unreliable.", "The lowest plasmon is taken as the first energy at which ε₁ rises through zero with an ε₂ under 2, or under 5 if that zero is sharp. The strongest peak of energy loss can lie far higher. Over 8 eV ε₁ often grazes zero, so the plasmon can be many eV wide, and another zero could have counted. Its energy hasn't been tested against measurement."], "values": {"unscreened_plasma_energy_of_free_electrons_eV": 3.18, "least_unscreened_plasma_energy_over_polarisations_eV": 2.94, "polarisation_of_plasmon_and_onset": "across c", "lowest_plasmon_eV": 11.25, "interband_onset_eV": null, "reflectance_percent": {"450 nm": 49, "550 nm": 52, "633 nm": 53, "650 nm": 54}, "permittivity_at_633_nm": {"ε1": -2.1, "ε2": 18}, "interband_ε2": {"0.5 eV": 55, "0.75 eV": 38, "1 eV": 39, "1.25 eV": 25, "1.5 eV": 20, "2 eV": 18, "3 eV": 11, "5 eV": 5.0}, "plasmonic_quality_−ε1/ε2_at_633_nm": 0.12, "colour_CIELAB": {"L*": 77, "a*": 1, "b*": 3, "C*": 3}, "sunlight_absorbed_by_an_opaque_piece_percent": 43, "daylight_through_a_10_nm_film_percent": 28, "width_of_hyperbolic_range_eV": 0.0, "absorption_of_a_small_sphere_in_water_um2_per_um3": {"400 to 700 nm": 19, "700 to 1350 nm": 6.2}, "mean_interband_ε2_from_800_to_2500_nm": 34}, "structure": {"cell": {"a": 7.756, "c": 4.477}, "sites": [["La", "4g", 0.1787, 0.6787, 0], ["Ag", "4h", 0.3749, 0.8749, 0.5], ["Sn", "2b", 0, 0, 0.5]], "relaxed_in": "r²SCAN", "starting_structure": "a calculated one from the Alexandria database"}, "ground_state": {"method": "r²SCAN", "program": "dft", "energy_above_hull_meV_per_atom": 87, "magnetic_order": "none"}, "notes_on_the_results": {"notes": ["The free electrons' plasma energy is 3.18 eV (3.3 across c and 2.9 along c). The plasmon is given for light polarised across c, where the crystal conducts best. That polarisation's ε₁ first rises through zero at 0.74 eV, but with an ε₂ of 40 that is too damped to count as a plasmon. The lowest zero that is sharp, or has little loss, is the plasmon at 11.25 eV.", "For light polarised across c, the ε₂ of the transitions between bands is already over 1 at 0.3 eV, the lowest energy that is looked at, so no onset is given. A clear window, in which it stays under 1 just above the plasmon, is looked for only where the plasmon lies under 5 eV.", "At 633 nm, by axis, ε is −3.4 + 21i across c and 0.35 + 12i along c. Depending on the polarisation, it reflects 58% across c and 45% along c, a contrast of 13 points.", "The absorption of a small sphere of it in water has no strong, clear peak between 0.5 and 5 eV, but rises to 96 μm² per μm³ by 5 eV. The sphere's plasmon needs ε₁ near −3.5 and a small ε₂.", "From 1.92 eV to 3.68 eV, ε₁ is negative for one polarisation and positive for another, and that is the widest of several such stretches. But to count as hyperbolic it has to be larger in size than ε₂ in both, and no such range is 0.05 eV wide. Within that stretch it comes nearest at 3.28 eV, where ε is −2.8 + 11i across c and 2.4 + 9.7i along c."]}, "run_times": {"this_property": ["r²SCAN single point with independent-particle optics (10 atoms, 216 k-points, 200 bands, k·p interpolation between the k-points): 3.0 min on 4 vCPUs (Intel Xeon)."]}}